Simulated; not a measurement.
{"material": "amorphous Ge₅Te₇₉Se₁₆", "nominal_atomic_percent": {"Ge": 5.0, "Se": 16.0, "Te": 79.0}, "how_its_cells_were_made": "A learned potential (a NEP) cooled 6 melts of about 100 atoms (starting temperature 1200 K) at 0.7 to 2.1 K/ps, under 0.3 GPa, and another, PET-MAD, annealed them. VASP, in r²SCAN+rVV10 without spin, then relaxed each glass's atoms and volume at 0 K. The melts were cooled under a load, which was chosen to bring six trial glasses near their measured densities. So fast a quench leaves more disorder than a real glass has, and the composition may really crystallise or unmix.", "cell": "Number 1 of 6. One cell's values scatter about the glass's.", "atoms_in_the_cell": {"Ge": 5, "Se": 16, "Te": 79}, "structure": {"method": "A learned potential's quench, last relaxed in r²SCAN+rVV10 by our DFT code.", "cubic_cell_side_angstrom": 15.195, "positions_angstrom": {"Ge": [[5.04, 10.8, 4.34], [4.87, 5.2, 14.63], [7.56, 10.64, 14.87], [0.07, 4.4, 2.27], [3.69, 3.77, 2.46]], "Se": [[14.62, 11.05, 3.9], [4.46, 12.75, 3.06], [8.69, 15.17, 9.23], [4.75, 5.77, 1.77], [1.91, 3.07, 1.07], [3.01, 4.08, 4.7], [5.76, 9.48, 0.94], [9.24, 1.05, 12.71], [2.85, 6.17, 13.71], [1.4, 14.12, 5.04], [6.84, 6.09, 13.72], [1.59, 14.05, 9.5], [5.34, 14.93, 9.02], [0.19, 7.96, 1.91], [5.66, 11.4, 6.54], [12.76, 6.69, 14.42]], "Te": [[9.09, 0.79, 5.3], [14.71, 14.21, 12.02], [7.7, 3.59, 13.29], [5.06, 1.45, 5.17], [3.56, 3.72, 8.57], [10.92, 0.41, 10.37], [0.98, 9.1, 14.91], [6.75, 14.5, 5.3], [12.89, 7.92, 1.51], [3.44, 10.26, 8.57], [4.98, 2.61, 14.34], [6.3, 13.06, 13.52], [5.1, 1.02, 11.31], [8.37, 2.05, 7.72], [0.26, 7.92, 6.29], [14.8, 11.4, 8.64], [9.75, 0.86, 2.16], [12.05, 13.75, 2.17], [14.24, 13.16, 5.38], [0.32, 5.52, 11.28], [14.62, 0.64, 7.98], [2.91, 11.4, 1.45], [10.86, 12.85, 13.3], [9.46, 6.99, 7.01], [1.09, 0.95, 13.37], [10.93, 11.64, 8.07], [7.3, 9.28, 6.79], [13.12, 1.38, 4.14], [2.06, 2.16, 10.93], [11.48, 3.18, 5.44], [5.35, 1.72, 2.32], [3.2, 15.03, 7.56], [9.65, 8.67, 0.15], [3.14, 9.06, 4.42], [12.56, 12.07, 11.19], [10.89, 11.22, 1.58], [8.16, 3.21, 2.07], [1.77, 11.97, 12.61], [10.84, 9.04, 9.34], [13.35, 2.68, 1.45], [12.21, 4.69, 8.52], [0.62, 2.77, 4.64], [9.77, 3.91, 10.1], [14.36, 5.34, 6.36], [11.98, 15.17, 7.71], [3.66, 13.17, 10.85], [12.5, 5.48, 4.15], [14.17, 10.96, 14.65], [5.79, 5.77, 5.23], [14.73, 2.79, 9.9], [10.58, 4.71, 1.6], [1.16, 9.71, 10.2], [7.41, 12.18, 11.16], [2.41, 13.91, 14.83], [11.25, 2.16, 13.74], [7.12, 9.45, 11.53], [8.33, 14.48, 0.11], [5.41, 7.21, 7.52], [2.13, 6.02, 9.13], [5.76, 3.61, 10.39], [8.27, 12.26, 1.86], [13.22, 6.69, 10.16], [14.27, 4.65, 14.45], [10.31, 4.88, 12.7], [0.29, 12.45, 1.88], [13.25, 9.55, 6.92], [8.51, 5.04, 5.15], [13.26, 9.59, 12.26], [11.02, 8.66, 4.83], [7.88, 5.87, 9.21], [1.45, 0.61, 3.05], [6.93, 9.34, 3.26], [9.03, 6.94, 2.26], [3.66, 7.75, 11.89], [1.85, 10.67, 6.28], [9.74, 11.05, 5.61], [12.59, 14.57, 14.6], [4.18, 10.21, 13.11], [9.82, 9.01, 11.92]]}}, "density": {"method": "The volume that VASP's r²SCAN+rVV10 gave after the learned potential's quench.", "known_error": "It was about 4% under the measured density in 32 chalcogenide glasses and films.", "g_per_cm3": 5.54}, "thermal_conductivity": {"method": "Calculated by the harmonic theory of Allen and Feldman, in r²SCAN+rVV10 without spin, by our plane-wave PAW DFT code. That relaxed the cell's atoms again at its volume, to 0.003 eV/Å, and found its force constants by perturbation theory, at 300 eV and Γ. They were interpolated to 4×4×4 wavevectors. The long-ranged forces of the Born charges are left out in this cell, where the filled and empty levels at that k-point, which may be a defect's, lie within 0.5 eV, and the levels there are smeared by 0.05 eV. A mode's diffusivity sums its couplings to the others by the heat flux, and we gave that sum's delta function a Gaussian's standard deviation of 0.27 meV, which is four spacings of the lower half of the modes. The modes have Bose–Einstein statistics, and the structure is frozen at every temperature. Anharmonicity, the long free paths of sound waves, any electrons' heat and a film's interfaces are left out.", "known_error": "It usually reads low, and it failed its check on changes. For about 35 chalcogenide glasses and films at room temperature, it gave a median of about 0.75 of the measured value, and 0.6 to 1.15 for eight in ten. Most bulk selenides read about 0.7, as did Ge₂Sb₂Te₅, the best-measured film, while one laboratory's films and two Te-rich glasses mostly read high. It followed the changes among bulk Ge–Ga–Se glasses, but among like tellurides it did worse than assuming none. Other temperatures are unchecked, and many such glasses soften or crystallise below 600 K.", "at_300_k_w_per_m_k": 0.141, "along_x_y_and_z_at_300_k_w_per_m_k": [0.152, 0.123, 0.147], "by_temperature_w_per_m_k": {"100 K": 0.133, "150 K": 0.138, "200 K": 0.139, "250 K": 0.14, "300 K": 0.141, "400 K": 0.141, "500 K": 0.141, "600 K": 0.142}}, "notes_on_the_results": {"remarks": ["1 of the 6 melts showed Bragg peaks at first, and ended amorphous only when cooled again, faster."]}, "run_times": ["r²SCAN+rVV10 relaxation, perturbation theory and Allen–Feldman sums in our DFT code (100 atoms): 3,116 s on 16 vCPUs (AMD EPYC)."]}